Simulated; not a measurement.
{"formula": "PbZn2Br6", "space_group": "C2/c", "property": "Bader charges", "method": {"name": "r²SCAN+rVV10, with Bader's analysis of the density", "program": "our DFT code", "known_error": "In our tests on over 100 crystals, our DFT code's and VASP's mean charges of an element differed by 0.01 e in the median, and by about 0.3 e at most, in perchlorates, where our DFT code's match a calculation with all the electrons."}, "notes": ["Sites are numbered by element in the order of the structure's list, and are given only where an element's atoms differ by 0.05 e or more.", "A Bader charge is not an oxidation state: in a salt it's usually smaller, and in an alloy it also counts how the atoms share the space.", "Our own script averages the atoms' charges, and gives any maximum of the density on a bond between two like atoms of a non-metal or metalloid to those atoms.", "The values leave out spin–orbit coupling.", "The remaining notes are on the crystal's structure and ground state.", "Without spin–orbit coupling, the gap in r²SCAN+rVV10 of a halide of Tl or Pb is typically about 10% too narrow.", "With spin–orbit coupling a gap in r²SCAN+rVV10 is usually too narrow, so it needn't be nearer the real one than the gap without."], "values": {"mean_charges_e": {"Pb": 1.21, "Zn": 1.03, "Br": -0.54}, "charges_of_unlike_sites_e": {"Br1": -0.58, "Br2": -0.54, "Br3": -0.51}, "mean_basin_volumes_Å3": {"Pb": 25.6, "Zn": 13.9, "Br": 37.8}}, "structure": {"cell": {"a": 13.358, "b": 12.459, "c": 6.872, "beta": 100.67}, "sites": [["Pb", "4e", 0, 0.1198, 0.25], ["Zn", "8f", 0.1887, 0.4247, 0.3021], ["Br", "8f", 0.1265, 0.0867, 0.6605], ["Br", "8f", 0.1286, 0.2729, 0.0997], ["Br", "8f", 0.1328, 0.4143, 0.6151]], "relaxed_in": "r²SCAN+rVV10", "starting_structure": "a calculated one from the Alexandria database"}, "ground_state": {"method": "r²SCAN+rVV10", "program": "our DFT code", "energy_above_hull_meV_per_atom": 34, "magnetic_order": "none"}, "run_times": {"this_property": ["Our DFT code, r²SCAN+rVV10 single point with Bader charges (18 atoms, 75 k-points): 23 s on 16 vCPUs (Intel Xeon)."]}}